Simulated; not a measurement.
{"formula": "Ni2GeSi", "space_group": "Pmn2_1", "property": "plasma frequency and Fermi velocity", "method": {"name": "r²SCAN", "program": "The DFT code and BoltzTraP2 26.3.1", "known_error": "In our tests on 28 metals, its plasma frequencies missed the measured ones by 13% in the median and were mostly too high, most of all in the magnets Fe and FeSn, at 1.7 and 2.6 times the measured."}, "notes": ["BoltzTraP2 interpolated the bands from 868 irreducible k-points. The sums over the Fermi surface are at 300 K, without spin–orbit coupling. The plasma frequency is Drude's, unscreened. All electrons are taken to have one mean free path λ, which isn't calculated. Correlations that make electrons heavier are left out."], "structure": {"cell": {"a": 3.365, "b": 5.26, "c": 5.691}, "sites": [["Ni", "2a", 0, 0.2319, 0], ["Ni", "2a", 0, 0.7556, 0.1206], ["Ge", "2a", 0, 0.5643, 0.7282], ["Si", "2a", 0, 0.0655, 0.3945]], "relaxed_in": "r²SCAN", "starting_structure": "a calculated one from the Open Quantum Materials Database"}, "values": {"plasma_frequency_eV": 5.27, "rms_fermi_velocity_1e5_m_per_s": 7.13, "resistivity_times_mean_free_path_1e-16_ohm_m2": 13.1, "lowest_plasma_frequency_eV": 4.94, "highest_plasma_frequency_eV": 5.43, "resistivity_times_mean_free_path_along_best_axis_1e-16_ohm_m2": 11.4, "resistivity_times_mean_free_path_along_worst_axis_1e-16_ohm_m2": 15.3}, "ground_state": {"method": "r²SCAN", "program": "dft", "energy_above_hull_meV_per_atom": 36, "magnetic_order": "none"}, "notes_on_the_results": {"notes": ["The plasma frequency is 5.43 eV along b, 5.41 along a and 4.94 along c, with a root mean square of 5.27.", "The resistivity times λ is 11.4 × 10⁻¹⁶ Ω m² along b, 13.0 along a and 15.3 along c, with a harmonic mean of 13.1."]}, "run_times": {"this_property": ["r²SCAN single point with band energies (8 atoms, 450 k-points, bands at 140 k-points): 23 s on 4 vCPUs (AMD EPYC).", "r²SCAN single point with band energies, 4 runs (8 atoms, 450 k-points): from 10 s (bands at 340 k-points) to 18 s (bands at 868 k-points) on 16 vCPUs (AMD EPYC), summing to 51 s.", "BoltzTraP2, band interpolation and Boltzmann transport, 3 runs (8 atoms, 4 bands): from 7 s (868 irreducible k-points) to 11 s (340 irreducible k-points) on 4 vCPUs (AMD EPYC), summing to 28 s.", "Together these used 17 vCPU-minutes."]}}